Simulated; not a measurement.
{"formula": "Sr2Au2Sn", "space_group": "Immm", "property": "electric field gradients and quadrupole couplings", "method": {"name": "r²SCAN", "program": "dft", "known_error": "These runs use's own PAW data, which differ from the ground state's."}, "notes": ["The gradients are for atoms at rest. Vzz is the tensor's principal value of largest size. A coupling is the size of eQVzz/h, for the isotope's tabulated quadrupole moment Q (Stone, IAEA, INDC(NDS)-0833, 2021).", "Spin–orbit coupling is left out, which can move the gradients at and beside Au and Sn. In our tests it moved some heavy elements' by next to nothing, and Bi's in Bi₂Se₃ by over half."], "caution": "Some of these results are doubtful; see the notes after them.", "values": {"sites": {"Sr": {"Vzz_1e21_V_per_m2": 3.53, "asymmetry": 0.17, "isotope": "87Sr", "quadrupole_coupling_size_MHz": 26.1, "highest_NQR_line_MHz": 4.33}, "Au": {"Vzz_1e21_V_per_m2": 37.3, "asymmetry": 0.13, "Vzz_axis": "along c", "isotope": "197Au", "quadrupole_coupling_size_MHz": 493, "highest_NQR_line_MHz": 247}, "Sn": {"Vzz_1e21_V_per_m2": -13.9, "asymmetry": 0.16}}}, "structure": {"cell": {"a": 4.65, "b": 6.484, "c": 9.106}, "sites": [["Sr", "4i", 0, 0, 0.2949], ["Au", "4g", 0, 0.2833, 0], ["Sn", "2b", 0, 0.5, 0.5]], "relaxed_in": "r²SCAN", "starting_structure": "a calculated one from the Alexandria database"}, "ground_state": {"method": "r²SCAN", "program": "dft", "energy_above_hull_meV_per_atom": 14, "magnetic_order": "none"}, "notes_on_the_results": {"notes": ["By Löwdin's projections in the DFT code, Au's d orbitals hold 9.69 electrons, and dxy + dx²−y² − (dxz + dyz)/2 − dz² is 0.00, with z along the axis of Vzz. These counts move charge from anions to cations, so they compare only between sites with like neighbours, and to about 0.03 electron. A positive imbalance makes Vzz more positive, but uneven p orbitals, which aren't counted, often outweigh it.", "The gradient at Au is less sure than the known error says. Those of linear gold(I) were 11 to 38% too small, and those of square-planar gold(III) up to 1.9 mm/s off, most of all where the measured one is near zero.", "At Sr and Sn, a coarser mesh of k-points may change the gradient by up to a quarter, or by 0.04 × 10²¹ V/m² where it is small."]}, "run_times": {"this_property": ["r²SCAN single point with electric field gradients (5 atoms, 3,200 k-points): 1.7 min on 4 vCPUs (Intel Xeon).", "r²SCAN single point with electric field gradients on a coarser k-mesh as a check (5 atoms, 1,536 k-points): 31 s on 4 vCPUs (Intel Xeon).", "r²SCAN single point (5 atoms, 768 k-points): 23 s on 4 vCPUs (AMD EPYC).", "Together these used 10 vCPU-minutes."]}}